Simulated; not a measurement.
{"formula": "Ba2TiVS6", "space_group": "P-3m1", "property": "refractive index and optical absorption", "method": {"name": "r²SCAN by independent particles, moved to HSE06's gap, without excitons, local fields, phonons or spin–orbit coupling", "program": "dft", "known_error": "We have no test on magnets, and in our tests on 54 other crystals with direct gaps over 1.2 eV, it missed the refractive index measured below the gap by 3% on average."}, "notes": ["HSE06 can open a false gap in a magnetic chalcogenide, pnictide or intermetallic compound of V, Cr, Fe, Co or Ni that is really a metal, or make a real gap far too wide: in one of our tests three times the measured one.", "The onsets share the error of HSE06's gap. In our tests on 44 magnetic insulators of 3d metals, HSE06 missed the measured gap, mostly an edge of absorption, by 0.7 eV on average, and was usually too wide.", "The remaining notes are on the crystal's structure and ground state.", "r²SCAN can choose the wrong magnetic order, or give one to a crystal that really has none."], "caution": "Some of these results are doubtful; see the notes after them.", "structure": {"cell": {"a": 6.783, "c": 5.685}, "sites": [["Ba", "2d", "1/3", "2/3", 0.2565], ["Ti", "1a", 0, 0, 0], ["V", "1b", 0, 0, 0.5], ["S", "6i", 0.1647, 0.8353, 0.7437]], "relaxed_in": "r²SCAN", "starting_structure": "a calculated one from the Materials Project"}, "values": {"refractive_index_at_long_wavelengths": 3.26, "electronic_permittivity": 10.6, "refractive_index_at_589_nm": 2.7, "refractive_index_at_589_nm_by_polarisation": {"across c": 2.75, "along c": 2.74}, "birefringence_at_long_wavelengths": 0.507, "birefringence_at_589_nm": 0.282, "abbe_number": null, "onset_of_direct_absorption_at_1_per_μm_eV": 1.16, "onset_above_band_gap_eV": 0.13, "onset_of_direct_absorption_at_10_per_μm_eV": 1.53, "direct_absorption_at_589_nm_per_μm": 26, "efficiency_of_an_ideal_solar_cell_0.5_μm_thick_by_direct_absorption_percent": 28.2}, "ground_state": {"method": "r²SCAN", "program": "dft", "energy_above_hull_meV_per_atom": 28, "magnetic_order": "antiferromagnetic", "kind_of_order_is_decided_in_this_method": false}, "notes_on_the_results": {"notes": ["Every transition is moved up by 0.76 eV, which makes the least direct gap 1.03 eV, as in HSE06. That is also its band gap.", "The transition across r²SCAN's least direct gap is forbidden or nearly so: its Kane energy 2|p|²/m is under 0.01 eV. The first transition at that point whose mean Kane energy is 1 eV or more lies 1.30 eV higher.", "The polarisations' onsets lie close together: their spread, from where one reaches 1 per μm to where all do, is 0.04 eV.", "Up to 8 eV, the mean ε₂, smoothed, has peaks of 15 at 1.7 eV, 7.8 at 4.3 eV and 6.8 at 6.5 eV.", "Light of 589 nm lies above the direct gap, so the index there is the real part of a complex one, which we haven't tested and which can change fast with the wavelength. The mean index doesn't rise from 656 nm to 486, where it is 2.79 and 2.75, so it has no Abbe number.", "Sunlight (AM1.5G) offers 46.8 mA/cm² above the band gap of 1.03 eV, of which a film 500 nm thick on a mirror, with no reflection at its front, absorbs 41.8. With only the radiative loss of a perfect absorber with that gap, a film's efficiency would be 28.2%. That is as uncertain as the absorption near the edge.", "The shift exceeds the gap that it corrects, so the strength of the absorption near the edge is uncertain. Where that absorption is strong, the index is uncertain too, even at long wavelengths. In a magnet one shift for all transitions is crude, and those within an ion's own shell, which colour many such crystals, are missing.", "The order of its spins splits polarisations that the given structure makes alike, so the spread of the onsets is unsure, and the birefringence may owe something to that order.", "The remaining notes are on the crystal's structure and ground state.", "The magnetic order is undecided, since the states that were compared may fill their orbitals differently.", "Calculated moments can open a gap as narrow as this crystal's in one that is really a metal, as r²SCAN's do in TaSe₂, though a real gap may also be wider."]}, "run_times": {"this_property": ["HSE06 single point with band energies (20 atoms, 18 k-points, bands at 5 k-points, spin-polarised): 99 s on 16 vCPUs (AMD EPYC).", "r²SCAN single point with independent-particle optics, 2 runs (20 atoms, 96 k-points, spin-polarised): 52 s (1 k-point for the optics, 65 empty bands) and 24 min (125 empty bands) on 16 vCPUs (AMD EPYC).", "Together these used 7.0 vCPU-hours."]}}